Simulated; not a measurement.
{"formula": "EuCu4As2", "space_group": "R-3m", "property": "magnetic ordering temperature, exchange couplings and magnons", "method": {"name": "r²SCAN+U (U = 5.4 eV on Eu) linear response, with a classical Monte Carlo", "program": "The DFT code and UppASD 6.0.2"}, "notes": ["The spins are turned slightly, with all the electrons free to relax, and the energy is mapped on E = −Σ J e·e over pairs of unit vectors, so a positive J favours parallel spins.", "The Curie–Weiss temperature is much rougher than an ordering temperature, and can have the wrong sign where couplings compete.", "A coupling's neighbours are the number of such pairs that an atom of its first site has, on average.", "The remaining notes are on the crystal's structure and ground state.", "r²SCAN puts Eu's filled 4f levels too high, which narrows the gap of a compound of divalent Eu or closes it, and its volume can be 5% too small. It also binds trivalent Eu too weakly, by about 0.6 eV for each Eu atom beyond its usual error, in our test against measurement.", "A non-collinear magnetic order, of which none was calculated, may be lower.", "r²SCAN can choose the wrong magnetic order in a metal."], "caution": "Some of these results are doubtful; see the notes after them.", "values": {"curie_temperature_K": 38, "mean_field_temperature_K": 49, "curie_weiss_temperature_K": 49, "model_keeps_the_order": true, "magnon_bandwidth_meV": 4.6, "mean_spins_with_what_they_induce_μB": {"Eu": 7.09}, "chief_couplings": [{"pair": "Eu–Eu", "distance_Å": 4.13, "neighbours": 6, "J_meV": 1.48}, {"pair": "Eu–Eu", "distance_Å": 7.16, "neighbours": 6, "J_meV": 0.12}, {"pair": "Eu–Eu", "distance_Å": 8.03, "neighbours": 6, "J_meV": 0.08}, {"pair": "Eu–Eu", "distance_Å": 9.03, "neighbours": 6, "J_meV": 0.16}, {"pair": "Eu–Eu", "distance_Å": 9.93, "neighbours": 12, "J_meV": 0.19}]}, "structure": {"cell": {"a": 4.131, "c": 23.011}, "sites": [["Eu", "3a", 0, 0, 0], ["Cu", "6c", 0, 0, 0.1459], ["Cu", "6c", 0, 0, 0.4402], ["As", "6c", 0, 0, 0.2513]], "relaxed_in": "r²SCAN", "starting_structure": "a measured one from the Crystallography Open Database"}, "ground_state": {"method": "r²SCAN", "program": "dft", "energy_above_hull_meV_per_atom": 24, "magnetic_order": "ferromagnetic"}, "notes_on_the_results": {"notes": ["Europium's couplings are weak, so they can be sensitive to the PAW data, to the U, and to the orbitals on which that acts, which here are orthogonalised pseudo-atomic ones.", "In this calculation it is a metal.", "All of one atom's couplings add up to: Eu +12.7 meV. The model fades them out between 12 and 24 Å, and each sum is of the faded ones, though the chief couplings are given whole.", "In the model this order is stable against every small turn, so no spiral, canting or other order lies lower.", "The magnons are from linear spin-wave theory without anisotropy, and the stiffness D of ħω = Dq² is 12 meV Å², the geometric mean of three principal values that run from 7.3 to 30. That is an exchange stiffness A of 0.29 pJ/m. But the long waves depend too much on distant couplings for that to be given as a value. The higher magnons would be broadened by the electrons' spin flips.", "The response is on a k-mesh of 864 points, with a smearing of 0.1 eV.", "A metal's distant couplings converge slowly. In our test on 142 metals of up to 16 atoms, by the force theorem, a k-mesh 1.5 times as fine, with the couplings faded out by 36 Å, changed the mean-field temperature by a median 1%. It changed those stiffnesses and magnon speeds that we would give as values by a median 3%, and one in ten by over 14%, and it reversed the order's stability against small turns in 9 of the metals."]}, "run_times": {"this_property": ["r²SCAN+U single point (7 atoms, 196 k-points, spin-polarised, light settings): 12 s on 4 vCPUs (AMD EPYC).", "r²SCAN+U single point with exchange couplings (7 atoms, 864 k-points, spin-polarised): 9.5 min on 4 vCPUs (Intel Xeon).", "UppASD, classical Heisenberg Monte Carlo temperature scan with the model's ground state and spin waves (1 spin and 238 couplings per cell, supercells of some thousands of spins): 4.4 min on 2 vCPUs (AMD EPYC).", "Together these used 47 vCPU-minutes."]}}